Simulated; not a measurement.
{"formula": "La3Ni8Ga", "space_group": "R3m", "property": "plasma frequency and Fermi velocity", "method": {"name": "r²SCAN", "program": "The DFT code and BoltzTraP2 26.3.1", "known_error": "In our tests on 28 metals, its plasma frequencies missed the measured ones by 13% in the median and were mostly too high, most of all in the magnets Fe and FeSn, at 1.7 and 2.6 times the measured."}, "notes": ["BoltzTraP2 interpolated the bands from 290 irreducible k-points. The sums over the Fermi surface are at 300 K, without spin–orbit coupling. The plasma frequency is Drude's, unscreened. All electrons are taken to have one mean free path λ, which isn't calculated. Correlations that make electrons heavier are left out."], "values": {"plasma_frequency_eV": 2.35, "rms_fermi_velocity_1e5_m_per_s": 2.33, "resistivity_times_mean_free_path_1e-16_ohm_m2": 22.2, "lowest_plasma_frequency_eV": 1.75, "highest_plasma_frequency_eV": 2.6, "resistivity_times_mean_free_path_along_best_axis_1e-16_ohm_m2": 18.5, "resistivity_times_mean_free_path_along_worst_axis_1e-16_ohm_m2": 36.9}, "structure": {"cell": {"a": 5.074, "c": 24.833}, "sites": [["La", "3a", 0, 0, 0], ["La", "3a", 0, 0, 0.1287], ["La", "3a", 0, 0, 0.5171], ["Ni", "3a", 0, 0, 0.3166], ["Ni", "3a", 0, 0, 0.8177], ["Ni", "9b", 0.1681, 0.8319, 0.3985], ["Ni", "9b", 0.1678, 0.8322, 0.9034], ["Ga", "3a", 0, 0, 0.643]], "relaxed_in": "r²SCAN", "starting_structure": "a calculated one from the Alexandria database"}, "ground_state": {"method": "r²SCAN", "program": "dft", "energy_above_hull_meV_per_atom": 77, "magnetic_order": "none"}, "notes_on_the_results": {"notes": ["The plasma frequency is 2.60 eV in the ab plane and 1.75 along c, with a root mean square of 2.35. On their own k-mesh, these sums have 0.60 states per eV and atom at the Fermi level.", "The resistivity times λ is 18.5 × 10⁻¹⁶ Ω m² in the ab plane and 36.9 along c, with a harmonic mean of 22.2."]}, "run_times": {"this_property": ["r²SCAN single point with band energies (12 atoms, 256 k-points, bands at 58 k-points): 30 s on 4 vCPUs (AMD EPYC).", "r²SCAN single point with band energies, 4 runs (12 atoms, 256 k-points): from 17 s (bands at 132 k-points) to 35 s (bands at 320 k-points) on 16 vCPUs (AMD EPYC), summing to 1.8 min.", "BoltzTraP2, band interpolation and Boltzmann transport, 3 runs (12 atoms, 8 bands): from 3 s (58 irreducible k-points) to 5 s (290 irreducible k-points) on 4 vCPUs (AMD EPYC), summing to 11 s.", "Together these used 31 vCPU-minutes."]}}